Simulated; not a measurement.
{"formula": "CsSrBi", "space_group": "P4/nmm", "property": "relaxed structure and formation energy", "method": {"name": "r²SCAN+rVV10", "program": "our DFT code"}, "notes": ["A learned potential took the relaxation's first steps, and DFT finished it. No distortion of lower symmetry was looked for, except any that an order of spins or orbitals brings, so the crystal may be unstable against one.", "The values with spin–orbit coupling rest on a further run, with no atom moved. All the others leave it out. In our tests on six compounds, our DFT code and VASP differed by 0.01 eV per atom on average in the coupling's effect on the formation energy.", "The hull is built from a list of measured and predicted phases of these elements, in the same method. Most of those were relaxed by a learned potential and then loosely by DFT, which in a few left the potential's cell as it was.", "Without spin–orbit coupling, which lowers free atoms of Tl, Pb, Bi and Po, the cohesive energy is too high.", "The formation energy is relative to bcc Cs, fcc Sr (ferromagnetic in r²SCAN+rVV10, unlike the real metal; the moments lower that metal by about 8 meV per Sr atom) and rhombohedral Bi.", "Without spin–orbit coupling, the gap in r²SCAN+rVV10 of a compound of Pb, Bi or Po can be far wider than the real one, as it is in PbTe and Bi₂Te₃.", "With spin–orbit coupling a gap in r²SCAN+rVV10 is usually too narrow, so it needn't be nearer the real one than the gap without."], "values": {"formation_energy_eV_per_atom": -0.909, "energy_above_hull_meV_per_atom": 0, "cohesive_energy_eV_per_atom": 2.66, "band_gap_eV": 1.26, "gap_is_direct": false, "least_direct_gap_eV": 1.3, "density_g_per_cm3": 4.84, "volume_Å3_per_atom": 49.16, "magnetic_order": "none", "formation_energy_with_spin_orbit_eV_per_atom": -0.893, "band_gap_with_spin_orbit_eV": 0.9, "least_direct_gap_with_spin_orbit_eV": 0.9, "dimensions_of_bonding": 3, "is_polar": false, "nearest_neighbours_Å": {"Sr–Bi": 3.38, "Cs–Bi": 3.87}, "neighbours": {"Cs": "5 Bi (1 at 3.87 and 4 at 4.33 Å), 4 Sr at 4.37 Å and 4 Cs at 4.69 Å [1 more Bi at 5.08 Å]", "Sr": "4 Bi at 3.38 Å, 4 Sr at 4.06 Å and 4 Cs at 4.37 Å", "Bi": "4 Sr at 3.38 Å and 5 Cs (1 at 3.87 and 4 at 4.33 Å) [1 more Cs at 5.08 Å]"}, "lowest_mixture_of_other_formulas": [{"formula": "Sr3Bi2", "space_group": "R-3", "share_of_atoms": 0.556, "formation_energy_eV_per_atom": -1.116, "structure_is_by_analogy": true}, {"formula": "Cs3Bi", "space_group": "Fm-3m", "share_of_atoms": 0.444, "formation_energy_eV_per_atom": -0.538, "structure_is_from": "the Materials Project"}], "energy_above_that_mixture_meV_per_atom": -49}, "structure": {"origin_choice": 2, "cell": {"a": 5.741, "c": 8.947}, "sites": [["Cs", "2c", 0.25, 0.25, 0.3687], ["Sr", "2a", 0.75, 0.25, 0], ["Bi", "2c", 0.25, 0.25, 0.8012]], "relaxed_in": "r²SCAN+rVV10", "before_relaxation": {"source": "a calculated one from the Open Quantum Materials Database", "space_group": "P4/nmm", "origin_choice": 2, "cell": {"a": 5.773, "c": 9.061}, "sites": [["Cs", "2c", 0.25, 0.25, 0.3677], ["Sr", "2a", 0.75, 0.25, 0], ["Bi", "2c", 0.25, 0.25, 0.8012]]}}, "notes_on_the_results": {"notes": ["Learned potentials relaxed some other structures of this formula and put them higher, and DFT didn't calculate them. The nearest is in space group Pnma, and is estimated to lie about 210 meV per atom higher.", "The relaxed crystal is itself among the listed phases, one from OQMD.", "No moments survive from a start with parallel spins.", "The band gap is indirect, from M to Γ. The least direct gap lies at Γ."], "on_the_method": {"known_error": "On compounds with a large volume per atom in our tests, it missed measured formation enthalpies by 0.06 eV per atom and volumes by 1.7% on average. Its competing phases and elements may have used any of our builds. Put on one zero, their energies agreed within 0.13 meV per atom in nine of ten, but about one magnetic run in fifty ended in another state."}}, "run_times": {"relaxation_and_ground_state": ["The learned potential PET-MAD, first guess at the structure, which DFT may not use (6 atoms): 10 s on 4 vCPUs (Intel Xeon).", "Our DFT code, r²SCAN+rVV10 single point, 2 runs (6 atoms, 36 k-points): 11 s and 18 s (spin-polarised) on 4 vCPUs (Intel Xeon).", "Our DFT code, r²SCAN+rVV10 relaxation (6 atoms, 36 k-points, 6 steps): 27 s on 4 vCPUs (Intel Xeon).", "Our DFT code, r²SCAN+rVV10 relaxation (6 atoms, 150 k-points, 2 steps): 5 s on 16 vCPUs (Intel Xeon).", "Our DFT code, r²SCAN+rVV10 single point with band energies, 2 runs (6 atoms, 36 k-points): 9 s (bands at 22 k-points) and 18 s (bands at 65 k-points) on 4 vCPUs (Intel Xeon).", "Our DFT code, r²SCAN+rVV10+SOC single point with band energies, 2 runs (6 atoms, 36 k-points): 7 s (with a search for the band edges over many further k-points) and 8 s (bands at 9 k-points) on 16 vCPUs (Intel Xeon).", "Together these used 12 vCPU-minutes."]}}